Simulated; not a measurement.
{"property": "core-level binding energies and their shifts (XPS)", "surface": "Ru(0001), with a quarter layer of O in hcp hollows (2×2)", "species": "WF6 (tungsten hexafluoride), adsorbed whole. Its W is bonded to 1 O of the surface; 2 of its F are each bonded to 1 Ru of the surface. Within the slab 2 Ru–O bonds opened.", "structure_from": "r²SCAN+rVV10 in our DFT code relaxed it, after a search with a learned potential. It's the lowest structure found in which the adsorbate stays whole, and its reactions, which may lead lower, weren't searched for. In that functional it lies at -0.93 eV from the clean slab and the free adsorbate.", "series": ["Core levels after adsorption of compounds of W on Ru(0001), with a quarter layer of O in hcp hollows (2×2), changing the ligands", "Core levels after adsorption of the compounds MF6 on Ru(0001), with a quarter layer of O in hcp hollows (2×2), changing the central atom M", "Core levels after adsorption of WF6 on metals with adsorbed O, changing the metal, with its usual cover of O", "Core levels after adsorption of WF6 on the metals, nitrides and oxides that meet in selective deposition, changing the surface", "Core levels after adsorption of WF6 on Ru(0001), changing how the surface is ended"], "slab": "The slab was cut from the bulk crystal, with 4 atomic layers. The lowest 2 are held at the bulk's places. Here its cell has 64 Ru, 4 O, W and 6 F in all, on 1.01 nm², which makes 0.99 of the added species per nm².", "definition": "A binding energy is the energy that takes one electron out of that atom's core shell, with the other electrons relaxed and the nuclei held, as in the main line of an X-ray photoelectron spectrum (XPS). It counts from the Fermi level. For a shift from a gas, the clean face's work function is added. A shift is this line less the other, so that a positive one is a higher binding energy. Its initial-state part is the change in the depth of the shell's Kohn–Sham level without a hole, and its final-state part is the rest, which is negative where the hole is better screened. Satellites, multiplets and vibrations are left out.", "method": "Plane-wave PAW DFT in VASP 6.6.1, in r²SCAN, RPBE and PBEsol, all on that one structure, with a cutoff of 450 eV, real-space projectors, Gaussian smearing of 0.15 eV, a shifted 3×3 mesh, and the Coulomb kernel cut off across the vacuum. The PAW files are Ru, O, W_sv_GW and F. Each energy is the difference of two self-consistent total energies, with and without the hole (ΔSCF). The hole is spherical and has no spin, and the rest of the core is frozen. The runs have no spin. The electron goes to the Fermi level. Our own classical correction, for a charge and its mirror image with the calculated dipole, takes out the repulsion of the hole's periodic images. Charges are Bader's, from critic2, and count the hole's own. They're only a rough guide to a shift, since a hole makes its atom's basin swell, and the border between two atoms of one element moves easily. So a species' gain of Bader electrons overstates what the hole draws from the slab, most of all where its atom is bonded to the surface. A bond here is a distance within about 0.4 Å of the sum of two covalent radii.", "scale": "The calculation gives only differences, so each functional is made to match one measured line of each element, which no shift depends on: W 4f7/2 at 31.4 eV from the Fermi level in tungsten (as given by the X-Ray Data Booklet); F 1s at 694.31 eV in HF gas (as given by Beach, 1985); Ru 3d5/2 at 280 eV from the Fermi level in ruthenium (as given by the X-Ray Data Booklet); O 1s at 539.9 eV in H2O gas (as given by Ozaki et al., 2016).", "known_errors": "Our lab check was on faces of metals, clean and with atoms or small molecules. r²SCAN missed 19 measured shifts of the substrate's own top atoms by 0.07 eV on average, or 20% of their mean size (RPBE by 0.06 eV and PBEsol by 0.06 eV), and by 0.1 at most, and had the right sign in 15 of the 15 of 0.2 eV or more. It missed 34 binding energies by 0.20 eV on average, or 0.05% (RPBE by 0.26 eV and PBEsol by 0.27 eV), and by 0.7 at most. In a change of those from one species or surface to another it missed by 0.29 eV, or 23% of the changes' mean size. That met our own marks. It had no case like this one, with such a species on this sort of substrate, so these values' errors may be larger. A transition metal's own line in a compound is less sure: r²SCAN missed 6 measured shifts of Ti, Cr, Fe and Co between gases by 0.45 eV on average, or 18% (HSE06 by 0.30 eV). The scale of W is set in a metallic crystal, and carries over to other materials less well. On such scales r²SCAN's binding energies of gases were off from measurements by -0.1 to +0.1 eV for Sn, -1.2 to -0.3 eV for Ti, -1.1 to -0.3 eV for Cr, +0.3 to +0.4 eV for Fe and +0.2 to +0.9 eV for Co (at most 0.3%), and no other element was tested. A distance between such a line and another element's has that error too, and shifts between like compounds should be surer. On the molecules by which we chose the PAW files, r²SCAN's shifts differed on average from those of all-electron PySCF, whose whole core relaxes, by 0.07 eV for W (1%; 4 molecules; 0.03 eV in the final-state part alone), 0.03 eV for F (3%; 8 molecules; 0.01 eV in the final-state part alone), 0.34 eV for Ru (5%; 3 molecules; 0.07 eV in the final-state part alone) and 0.03 eV for O (2%; 8 molecules; 0.05 eV in the final-state part alone). In tests on Al, Cu or Ru, a line moved by 0.02 eV on average and 0.07 at most with the holes twice as far apart, at the same coverage (6 holes, in PBEsol); by 0.01 eV on average and 0.02 at most with a finer k-mesh (6 holes, in PBEsol); by 0.04 eV on average and 0.14 at most with a cutoff of 600 eV and exact projectors (6 holes, in r²SCAN). At the top of a tall species the holes' distance moved one by 0.11 eV. No thicker slab of a metal was tested. No shift of a surface species from a free molecule was checked against measurements, and such a one also has the error of the face's vacuum level. The lines are for this coverage, and include the field of the species in the other cells. In three PBEsol tests outside metals, a quarter of the coverage moved a line by 0.14 to 0.37 eV, or 14 to 27% of the species' change to the vacuum level. A line also depends on its structure: bonds 0.02 Å shorter moved one molecule's Hf 4f by 0.22 eV.", "doubts_on_the_structure": ["It counts as whole, but has 2 W–F bonds stretched by over 18%, and so has gone part of the way to a reaction."], "substrate": {"about": "Its own lines are of a hole in a supercell of 96 atoms of the bulk crystal, at the slab's calculated lattice. The scales' crystals have lattices of their own, so even a pure metal's line can differ a little from the one that sets its scale.", "binding_energy_eV": {"Ru 3d5/2": {"r²SCAN": 279.99, "RPBE": 280.0, "PBEsol": 279.99}}, "clean_face's_work_function_eV": {"r²SCAN": 5.21, "RPBE": 5.02, "PBEsol": 5.3}, "work_function_with_the_species_in_r²SCAN_eV": 6.76}, "lines": [{"line": "W 4f7/2", "atom": "W1", "which_is": "W in WF6, bonded to 6 F, and to O of the surface", "atoms_like_it_with_itself": 1, "bond_lengths_ang": {"F": [1.85, 1.85, 1.86, 1.87, 2.17, 2.19], "surface O": [1.79]}, "height_over_the_clean_face's_outermost_heavy_atom_ang": 2.2, "binding_energy_eV": {"r²SCAN": 34.88, "RPBE": 34.58, "PBEsol": 34.47}, "shifts": [{"from": "free WF6's W bonded to 6 F", "eV": {"r²SCAN": -5.78, "RPBE": -5.57, "PBEsol": -5.4}, "initial-state_part_in_r²SCAN_eV": -2.44, "final-state_part_in_r²SCAN_eV": -3.34}], "in_r²SCAN": {"bader_charge_without_and_with_the_hole_e": [3.28, 3.01], "species'_gain_of_bader_electrons_with_the_hole": 0.97, "correction_for_the_hole's_images_already_included_eV": -0.01}}, {"line": "F 1s", "atom": "F2", "which_is": "F in WF6, bonded to W, and to Ru of the surface", "atoms_like_it_with_itself": 2, "bond_lengths_ang": {"W": [2.19], "surface Ru": [2.03]}, "height_over_the_clean_face's_outermost_heavy_atom_ang": 0.8, "binding_energy_eV": {"r²SCAN": 683.3, "RPBE": 683.28, "PBEsol": 683.41}, "shifts": [{"from": "free WF6's F bonded to W", "eV": {"r²SCAN": -4.88, "RPBE": -4.84, "PBEsol": -4.63}, "initial-state_part_in_r²SCAN_eV": -2.13, "final-state_part_in_r²SCAN_eV": -2.75}], "in_r²SCAN": {"bader_charge_without_and_with_the_hole_e": [-0.66, -0.02], "species'_gain_of_bader_electrons_with_the_hole": 0.45, "correction_for_the_hole's_images_already_included_eV": -0.02}}, {"line": "F 1s", "atom": "F3", "which_is": "F in WF6, bonded to W", "atoms_like_it_with_itself": 4, "bond_lengths_ang": {"W": [1.87]}, "height_over_the_clean_face's_outermost_heavy_atom_ang": 2.7, "binding_energy_eV": {"r²SCAN": 683.57, "RPBE": 683.59, "PBEsol": 683.61}, "shifts": [{"from": "free WF6's F bonded to W", "eV": {"r²SCAN": -4.62, "RPBE": -4.52, "PBEsol": -4.43}, "initial-state_part_in_r²SCAN_eV": -2.56, "final-state_part_in_r²SCAN_eV": -2.06}], "in_r²SCAN": {"bader_charge_without_and_with_the_hole_e": [-0.6, 0.04], "species'_gain_of_bader_electrons_with_the_hole": 0.59, "range_of_the_like_atoms'_initial-state_shifts_from_this_one_eV": [0.0, 0.29], "correction_for_the_hole's_images_already_included_eV": -0.13}}, {"line": "Ru 3d5/2", "atom": "Ru4", "which_is": "surface Ru bonded to 9 Ru, and to F of the species", "atoms_like_it_with_itself": 2, "bond_lengths_ang": {"Ru": "2.56 to 2.74", "species F": [2.03]}, "height_over_the_clean_face's_outermost_heavy_atom_ang": -1.2, "binding_energy_eV": {"r²SCAN": 279.88, "RPBE": 279.89, "PBEsol": 279.92}, "shifts": [{"from": "the substrate's own line", "eV": {"r²SCAN": -0.12, "RPBE": -0.1, "PBEsol": -0.07}, "initial-state_part_in_r²SCAN_eV": -0.05, "final-state_part_in_r²SCAN_eV": -0.07}], "in_r²SCAN": {"bader_charge_without_and_with_the_hole_e": [0.26, -0.05], "range_of_the_like_atoms'_initial-state_shifts_from_this_one_eV": [0.0, 0.15], "correction_for_the_hole's_images_already_included_eV": 0.0}}, {"line": "O 1s", "atom": "O5", "which_is": "surface O bonded to Ru, and to W of the species", "atoms_like_it_with_itself": 1, "bond_lengths_ang": {"Ru": [2.0], "species W": [1.79]}, "height_over_the_clean_face's_outermost_heavy_atom_ang": 0.8, "binding_energy_eV": {"r²SCAN": 530.23, "RPBE": 530.21, "PBEsol": 530.37}, "in_r²SCAN": {"bader_charge_without_and_with_the_hole_e": [-0.96, -0.64], "correction_for_the_hole's_images_already_included_eV": -0.04}}], "agreement_of_the_functionals": {"shifts_whose_sign_they_agree_on": 3, "shifts_whose_sign_they_disagree_on": 0, "other_shifts_within_0.1_eV_of_zero_in_one_or_more": 1, "their_mean_span": "0.22 eV, or 6% of the shifts' mean size"}, "clean_face's_top_atoms'_binding_energies_in_r²SCAN_eV": ["O bonded to 3 Ru, 0.0 Å deep: 530.12", "Ru bonded to O and 9 Ru, 1.1 Å deep: 280.10", "Ru bonded to 9 Ru, 1.2 Å deep: 279.49", "Ru bonded to 12 Ru, 3.2 Å deep: 280.20"], "structure": {"about": "In Å, with z along the outward normal. The atoms with lines are numbered, and the rest of the species and the slab's nearest atoms follow.", "cell_ang": [[10.788, 0.0, 0.0], [-5.394, 9.343, 0.0], [0.0, 0.0, 21.0]], "atoms": ["W1 0.00 0.00 0.00", "F2 -1.21 1.16 -1.40", "F3 1.79 -0.13 0.50", "Ru4 -1.34 1.15 -3.43", "O5 0.02 -1.10 -1.41", "F 1.21 1.18 -1.36", "F -1.80 -0.16 0.45", "F -0.03 1.68 0.79", "F 0.00 -1.33 1.29", "Ru -0.02 -1.20 -3.40", "Ru 1.35 1.19 -3.41", "Ru 0.00 1.95 -5.45", "Ru -1.36 -0.41 -5.45", "Ru -2.72 1.95 -5.43", "Ru 0.07 3.47 -3.37", "Ru -2.64 -1.23 -3.37", "Ru -2.79 3.46 -3.35", "Ru -4.07 1.25 -3.35", "O -1.36 4.28 -2.24", "O -4.05 -0.40 -2.24", "Ru 2.62 3.47 -3.37", "Ru -1.38 -3.44 -3.37", "Ru 2.74 -1.20 -3.42", "Ru 1.35 -3.48 -3.44", "Ru 4.01 1.14 -3.43"]}, "run_times": ["the ground state of a slab in VASP, in PBEsol and then RPBE and then r²SCAN (75 atoms): 2,611 s on 16 vCPUs (AMD EPYC).", "a core hole of a slab in VASP, in PBEsol and then RPBE and then r²SCAN, 5 runs (75 atoms): 1,410 to 2,759 s each on 16 vCPUs (AMD EPYC, Intel Xeon)."]}